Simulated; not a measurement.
{"series": "Capture at the levels of Ca_Ga–Fe_Ga in β-Ga₂O₃", "what_changes": "the charge", "about": "These values are gathered from the members' own records, and the series may have further members that aren't given here. A pair of members is compared in the methods that have both. The methods disagree on it if two put it in opposite orders, each by more than any stated margin, and it's otherwise too close to tell if one is within that margin. Signs are counted likewise. A percentage is null where the mean size is within the margin. Agreement between methods doesn't show that they're right.", "quantities": [{"quantity": "the level above the valence band, in eV", "methods_and_checks": ["DFT, in supercells of 120 to 224 sites, with the screened hybrid HSE06, r²SCAN with 1/ε∞ of exact exchange (DD-r²SCAN), the middle-range hybrid HISS and plain r²SCAN. Each has its own band edges and its own curves, along the line between the two charges' minima. A small v is a vacancy. HSE06's levels passed their lab check, missing 55 measured ones, mostly in Si, Ge and GaN, by 0.13 eV on average (10% of the gap), while HISS's and r²SCAN's failed it. HSE06's differences within a host missed by 0.14 eV, nearly their own mean size, its only three in oxides were about 0.4 eV too shallow, and no gate oxide or silicon nitride was checked."], "members": [{"member": "(+1/0)", "note": "It lies on site 2 of Ga's 2 kinds (6 O at a mean 2.00 Å in the crystal) and site 2 of Ga's 2 kinds (6 O at a mean 2.00 Å in the crystal). Its own record has further notes.", "HSE06": 0.62, "DD-r²SCAN": 0.88, "HISS": 0.76}, {"member": "(0/-1)", "note": "It lies on site 2 of Ga's 2 kinds (6 O at a mean 2.00 Å in the crystal) and site 2 of Ga's 2 kinds (6 O at a mean 2.00 Å in the crystal).", "HSE06": 1.29, "DD-r²SCAN": 1.53, "HISS": 1.43}]}, {"quantity": "the mean of the two charges' relaxation energies, in eV", "methods_and_checks": ["DFT, in supercells of 120 to 224 sites, with the screened hybrid HSE06, r²SCAN with 1/ε∞ of exact exchange (DD-r²SCAN), the middle-range hybrid HISS and plain r²SCAN. Each has its own band edges and its own curves, along the line between the two charges' minima. A small v is a vacancy. These missed their lab check: 20 in HSE06, mostly in GaN, were too large by 0.17 eV on average (53% of their mean), as an offset and not a factor, though changes within a host were good to 28%."], "members": [{"member": "(+1/0)", "note": "It lies on site 2 of Ga's 2 kinds (6 O at a mean 2.00 Å in the crystal) and site 2 of Ga's 2 kinds (6 O at a mean 2.00 Å in the crystal). Its own record has further notes.", "HSE06": 0.99, "DD-r²SCAN": 0.97, "HISS": 1.06, "r²SCAN": 0.89}, {"member": "(0/-1)", "note": "It lies on site 2 of Ga's 2 kinds (6 O at a mean 2.00 Å in the crystal) and site 2 of Ga's 2 kinds (6 O at a mean 2.00 Å in the crystal).", "HSE06": 1.08, "DD-r²SCAN": 1.05, "HISS": 1.17, "r²SCAN": 0.97}], "agreement": {"margin": 0.03, "all methods": {"on_each_member's_sign": {"agree": 2, "disagree": 0}, "on_each_pair's_order": {"disagree": 0}}, "DD-r²SCAN against HSE06": {"on_each_member's_sign": {"agree": 2, "disagree": 0}, "on_each_pair's_order": {"disagree": 0}, "mean_difference": -0.025, "mean_absolute_difference_as_percent_of_the_mean_size": 2.4, "mean_absolute_difference_in_changes_between_members_as_percent_of_their_mean_size": 11.1}, "HISS against HSE06": {"on_each_member's_sign": {"agree": 2, "disagree": 0}, "on_each_pair's_order": {"disagree": 0}, "mean_difference": 0.08, "mean_absolute_difference_as_percent_of_the_mean_size": 7.7, "mean_absolute_difference_in_changes_between_members_as_percent_of_their_mean_size": 22.2}, "r²SCAN against HSE06": {"on_each_member's_sign": {"agree": 2, "disagree": 0}, "on_each_pair's_order": {"disagree": 0}, "mean_difference": -0.105, "mean_absolute_difference_as_percent_of_the_mean_size": 10.1, "mean_absolute_difference_in_changes_between_members_as_percent_of_their_mean_size": 11.1}}}, {"quantity": "the classical barrier to capturing an electron, in eV, where the level is in the gap and the curves give one under 2.5", "methods_and_checks": ["DFT, in supercells of 120 to 224 sites, with the screened hybrid HSE06, r²SCAN with 1/ε∞ of exact exchange (DD-r²SCAN), the middle-range hybrid HISS and plain r²SCAN. Each has its own band edges and its own curves, along the line between the two charges' minima. A small v is a vacancy. These missed their lab check: half of 16 in HSE06 were 0.12 to 2.3 eV where the measured activation energy is under 0.09, so a high one doesn't show that the real capture is slow."], "members": [{"member": "(+1/0)", "note": "It lies on site 2 of Ga's 2 kinds (6 O at a mean 2.00 Å in the crystal) and site 2 of Ga's 2 kinds (6 O at a mean 2.00 Å in the crystal). Its own record has further notes. HSE06's and r²SCAN's rest on an extended curve."}, {"member": "(0/-1)", "note": "It lies on site 2 of Ga's 2 kinds (6 O at a mean 2.00 Å in the crystal) and site 2 of Ga's 2 kinds (6 O at a mean 2.00 Å in the crystal)."}]}, {"quantity": "the classical barrier to capturing a hole, in eV, where the level is in the gap and the curves give one under 2.5", "methods_and_checks": ["DFT, in supercells of 120 to 224 sites, with the screened hybrid HSE06, r²SCAN with 1/ε∞ of exact exchange (DD-r²SCAN), the middle-range hybrid HISS and plain r²SCAN. Each has its own band edges and its own curves, along the line between the two charges' minima. A small v is a vacancy. These missed their lab check: half of 16 in HSE06 were 0.12 to 2.3 eV where the measured activation energy is under 0.09, so a high one doesn't show that the real capture is slow."], "members": [{"member": "(+1/0)", "note": "It lies on site 2 of Ga's 2 kinds (6 O at a mean 2.00 Å in the crystal) and site 2 of Ga's 2 kinds (6 O at a mean 2.00 Å in the crystal). Its own record has further notes. r²SCAN's rests on an extended curve.", "HSE06": 0.03, "DD-r²SCAN": 0.0, "HISS": 0.01, "r²SCAN": 0.03}, {"member": "(0/-1)", "note": "It lies on site 2 of Ga's 2 kinds (6 O at a mean 2.00 Å in the crystal) and site 2 of Ga's 2 kinds (6 O at a mean 2.00 Å in the crystal). HSE06's, DD-r²SCAN's and r²SCAN's rest on an extended curve.", "HSE06": 0.03, "HISS": 0.05, "r²SCAN": 0.02}]}]}